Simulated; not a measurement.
{"formula": "Cu2RhF6", "space_group": "Pnnm", "property": "plasma frequency and Fermi velocity", "method": {"name": "r²SCAN+U (U = 3 eV on Cu)", "program": "The DFT code and BoltzTraP2 26.3.1", "known_error": "In our tests on 28 metals, its plasma frequencies missed the measured ones by 13% in the median and were mostly too high, most of all in the magnets Fe and FeSn, at 1.7 and 2.6 times the measured."}, "notes": ["BoltzTraP2 interpolated the bands from 408 irreducible k-points. The sums over the Fermi surface are at 300 K, without spin–orbit coupling. The plasma frequency is Drude's, unscreened. All electrons are taken to have one mean free path λ, which isn't calculated. Correlations that make electrons heavier are left out.", "These figures depend on the U, and this method can leave a real Mott insulator metallic.", "These are the figures of the magnetic order that is given, and can change much with that order.", "The remaining notes are on the crystal's structure and ground state.", "r²SCAN+U can choose the wrong magnetic order, or give one to a crystal that really has none."], "caution": "The crystal's structure or ground state is in some doubt; see the notes after the results.", "structure": {"cell": {"a": 4.699, "b": 5.628, "c": 8.721}, "sites": [["Cu", "4e", 0, 0, 0.1855], ["Rh", "2c", 0, 0.5, 0], ["F", "4g", 0.1788, 0.1777, 0], ["F", "8h", 0.2427, 0.6457, 0.1619]], "relaxed_in": "r²SCAN+U (U = 3 eV on Cu)", "starting_structure": "a calculated one from the Alexandria database"}, "values": {"plasma_frequency_eV": 0.5, "rms_fermi_velocity_1e5_m_per_s": 0.65, "resistivity_times_mean_free_path_1e-16_ohm_m2": 146, "lowest_plasma_frequency_eV": 0.28, "highest_plasma_frequency_eV": 0.72, "resistivity_times_mean_free_path_along_best_axis_1e-16_ohm_m2": 83.0, "resistivity_times_mean_free_path_along_worst_axis_1e-16_ohm_m2": 278, "spin_polarisation_of_current_percent": -100}, "ground_state": {"method": "r²SCAN+U", "program": "dft", "energy_above_hull_meV_per_atom": 106, "magnetic_order": "ferromagnetic", "kind_of_order_is_decided_in_this_method": false}, "notes_on_the_results": {"notes": ["The plasma frequency is 0.72 eV along c, 0.38 along a and 0.28 along b, with a root mean square of 0.50.", "The resistivity times λ is 83.0 × 10⁻¹⁶ Ω m² along c, 204 along a and 278 along b, with a harmonic mean of 146.", "The mean plasma frequency is 0.00 eV for the majority spin and 0.50 eV for the minority spin, which add in squares. In these sums the two spins have 0.00 and 0.29 states per eV and atom. With one relaxation time, the current's spin polarisation is 100%, in favour of the minority spin.", "The remaining notes are on the crystal's structure and ground state.", "The magnetic order is undecided, since the lowest states are too close to rank with confidence.", "The crystal comes out as a metal with its U, which suits insulators: a U favours moments, and an order of charges or orbitals that would open a gap can be missed."]}, "run_times": {"this_property": ["r²SCAN+U single point with band energies, 5 runs (18 atoms, 384 k-points, spin-polarised): from 36 s (bands at 72 k-points) to 58 s (bands at 408 k-points) on 16 vCPUs (AMD EPYC), summing to 4.0 min.", "BoltzTraP2, band interpolation and Boltzmann transport, 3 runs (18 atoms, 4 bands): from 2 s (72 irreducible k-points) to 3 s (408 irreducible k-points) on 4 vCPUs (AMD EPYC), summing to 7 s.", "Together these used 65 vCPU-minutes."]}}